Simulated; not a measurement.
{"formula": "CdZrI6", "space_group": "P-31m", "property": "Bader charges", "method": {"name": "r²SCAN+rVV10, with Bader's analysis of the density", "program": "our DFT code", "known_error": "In our tests on over 100 crystals, our DFT code's and VASP's mean charges of an element differed by 0.01 e in the median, and by about 0.3 e at most, in perchlorates, where our DFT code's match a calculation with all the electrons."}, "notes": ["A Bader charge is not an oxidation state: in a salt it's usually smaller, and in an alloy it also counts how the atoms share the space.", "Our own script averages the atoms' charges, and gives any maximum of the density on a bond between two like atoms of a non-metal or metalloid to those atoms.", "The values leave out spin–orbit coupling.", "The remaining notes are on the crystal's structure and ground state.", "The gap of a halide in r²SCAN+rVV10 is typically 25 to 35% too narrow, by our tests.", "With spin–orbit coupling a gap in r²SCAN+rVV10 is usually too narrow, so it needn't be nearer the real one than the gap without."], "structure": {"cell": {"a": 7.218, "c": 6.997}, "sites": [["Cd", "1a", 0, 0, 0], ["Zr", "1b", 0, 0, 0.5], ["I", "6k", 0.325, 0, 0.2616]], "relaxed_in": "r²SCAN+rVV10", "starting_structure": "a calculated one from the Alexandria database"}, "values": {"mean_charges_e": {"Cd": 0.87, "Zr": 2.03, "I": -0.48}, "mean_basin_volumes_Å3": {"Cd": 18.2, "Zr": 14.2, "I": 46.9}}, "ground_state": {"method": "r²SCAN+rVV10", "program": "our DFT code", "energy_above_hull_meV_per_atom": 34, "magnetic_order": "none"}, "notes_on_the_results": {"notes": ["The remaining notes are on the crystal's structure and ground state.", "The crystal's relaxation began in space group C2/m with 8 atoms in the primitive cell, and ended within 0.03 Å of the higher symmetry of space group P-31m."]}, "run_times": {"this_property": ["Our DFT code, r²SCAN+rVV10 single point with Bader charges (8 atoms, 120 k-points): 58 s on 4 vCPUs (Intel Xeon)."]}}